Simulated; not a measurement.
{"formula": "Sr2ZnAs2", "space_group": "Cmc2_1", "property": "Seebeck coefficient against doping and temperature", "of": {"carriers": "electrons"}, "method": {"name": "Boltzmann equation at a constant relaxation time, on r²SCAN's bands with spin–orbit coupling and without rVV10", "program": "The DFT code and BoltzTraP2 26.3.1", "known_error": "In our tests on 18 doped crystals with gaps under 1 eV in r²SCAN, it missed 76 measured coefficients by 24 μV/K in the median, and nine in ten by under 100. Our checks add no k-points between the lines that a note describes, so a value can occasionally be off by several times what they show, above all where many bands cross near an edge, as in a supercell."}, "notes": ["Each mass is that of one parabolic band with as many electrons and the same conductivity or Seebeck coefficient. Those are of the electrons alone, and count the undoped crystal's own among them.", "The values without an axis are for grains of all orientations side by side.", "While one sign of carrier conducts, the coefficient depends on how the relaxation time changes with energy, and not on its length. The second set of values has scattering in proportion to the density of states, which in doped crystals missed measurements by more, nearly always falling short, and sometimes had the wrong sign.", "Doping only moves the Fermi level in the static crystal's bands, which is crude at 10²¹ per cm³. Phonon drag and polarons are left out, and whether the crystal can be so doped or so heated isn't calculated."], "caution": "Some of these results are doubtful; see the notes after them.", "structure": {"cell": {"a": 4.323, "b": 16.443, "c": 7.539}, "sites": [["Sr", "4a", 0, 0.0326, 0], ["Sr", "4a", 0, 0.2065, 0.3288], ["Zn", "4a", 0, 0.4075, 0.1462], ["As", "4a", 0, 0.1659, 0.7259], ["As", "4a", 0, 0.4372, 0.7949]], "relaxed_in": "r²SCAN+rVV10", "starting_structure": "a calculated one from the Open Quantum Materials Database"}, "values": {"net_doping_per_cm3": [1e+18, 1e+19, 1e+20, 1e+21], "seebeck_coefficient_microvolt_per_K": {"300 K": [-259, -102, -63, null], "600 K": [-376, -202, -110, null], "900 K": [-461, -287, -155, null]}, "seebeck_coefficient_with_scattering_by_density_of_states_microvolt_per_K": {"300 K": [-205, -51, 13, null], "600 K": [-291, -109, 1, null], "900 K": [-354, -168, -28, null]}, "seebeck_coefficient_by_axis_microvolt_per_K": {"a": {"300 K": [-263, -110, -89, null], "600 K": [-407, -239, -144, null], "900 K": [-505, -337, -190, null]}, "b": {"300 K": [-253, -91, -4, null], "600 K": [-343, -159, -29, null], "900 K": [-398, -217, -69, null]}, "c": {"300 K": [-262, -105, -54, null], "600 K": [-375, -197, -94, null], "900 K": [-453, -272, -132, null]}}, "conductivity_over_relaxation_time_1e18_per_ohm_m_s": {"300 K": [0.16, 1.4, 8.3, null], "600 K": [0.13, 1.2, 7.8, null], "900 K": [0.1, 0.95, 7.2, null]}, "conductivity_over_relaxation_time_by_axis_1e18_per_ohm_m_s": {"a": {"300 K": [0.14, 1.3, 12, null], "600 K": [0.13, 1.2, 12, null], "900 K": [0.12, 1.2, 12, null]}, "b": {"300 K": [0.16, 1.3, 3.9, null], "600 K": [0.11, 0.96, 3.3, null], "900 K": [0.072, 0.62, 2.8, null]}, "c": {"300 K": [0.18, 1.6, 9.0, null], "600 K": [0.15, 1.3, 8.2, null], "900 K": [0.11, 1.0, 7.2, null]}}, "undoped_seebeck_coefficient_microvolt_per_K": {"600 K": -333, "900 K": -231}, "undoped_seebeck_coefficient_with_scattering_by_density_of_states_microvolt_per_K": {"600 K": -670, "900 K": -448}, "undoped_seebeck_coefficient_by_axis_microvolt_per_K": {"a": {"600 K": -63, "900 K": -126}, "b": {"600 K": -438, "900 K": -222}, "c": {"600 K": -609, "900 K": -395}}, "undoped_conductivity_over_relaxation_time_1e18_per_ohm_m_s": {"600 K": 0.00064, "900 K": 0.019}, "undoped_conductivity_over_relaxation_time_by_axis_1e18_per_ohm_m_s": {"a": {"600 K": 0.0008, "900 K": 0.027}, "b": {"600 K": 0.00051, "900 K": 0.013}, "c": {"600 K": 0.00059, "900 K": 0.018}}, "undoped_carriers_of_each_sign_per_cm3": {"600 K": 3500000000000000.0, "900 K": 1.4e+17}, "fermi_level_above_the_conduction_band_bottom_eV": {"300 K": [-0.01, 0.09, 0.27, null], "600 K": [-0.09, 0.05, 0.25, null], "900 K": [-0.21, -0.02, 0.21, null]}, "conductivity_mass_in_electron_masses": {"300 K": [0.18, 0.2, 0.34, null], "600 K": [0.22, 0.24, 0.36, null], "900 K": [0.28, 0.3, 0.39, null]}, "seebeck_mass_in_electron_masses": {"300 K": [0.16, 0.17, 0.46, null], "600 K": [0.2, 0.23, 0.44, null], "900 K": [0.28, 0.31, 0.46, null]}, "highest_power_factor_over_relaxation_time_1e10_W_per_m_K2_s": {"300 K": 3.4, "600 K": 10, "900 K": 20}, "doping_at_that_power_factor_per_cm3": {"300 K": 1e+20, "600 K": 2e+20, "900 K": 6e+20}, "seebeck_coefficient_at_that_power_factor_microvolt_per_K": {"300 K": -60, "600 K": -94, "900 K": -83}, "with_a_coefficient_of_at_least_100_microvolt_per_K": {"highest_power_factor_over_relaxation_time_1e10_W_per_m_K2_s": {"300 K": 1.5, "600 K": 9.9, "900 K": 20}, "doping_at_that_power_factor_per_cm3": {"300 K": 6e+18, "600 K": 1e+20, "900 K": 3e+20}, "seebeck_coefficient_at_that_power_factor_microvolt_per_K": {"300 K": -132, "600 K": -101, "900 K": -101}}, "gap_of_these_bands_eV": 0.85}, "ground_state": {"method": "r²SCAN+rVV10", "program": "dft", "energy_above_hull_meV_per_atom": 5, "magnetic_order": "none"}, "notes_on_the_results": {"notes": ["The undoped crystal's own electrons and holes change the coefficient by 10 μV/K or more up to 10¹⁸ per cm³ at 900 K, and the second set's often at heavier doping and lower temperature too. Those values hang on the gap, and on giving electrons and holes the same relaxation time. r²SCAN usually makes a gap too narrow. HSE06 gives these bands a gap of 1.12 eV.", "The bands have a gap of 0.85 eV, against a gap of 0.89 eV without spin–orbit coupling.", "Within 0.3 eV of their bottom, the conduction bands have minima at Γ (one valley) and at the zone-boundary point k = (0, 1, 0) (one valley, 0.22 eV higher). Here k is in the reciprocal axes of the conventional cell. Valleys with a barrier of under 15 meV between them count as one. Where two bands cross, the interpolation can make the crossing look like a valley.", "The sums count the calculated bands' states within 1.2 eV of the band edges, with BoltzTraP2's limit on the Fermi function's argument (fd._FD_XMAX) set to 60. For the second set, our script finds the mean squared velocity at each energy in bins of 0.005 meV, on up to eight randomly shifted k-meshes.", "BoltzTraP2 interpolated the bands from 327 k-points that symmetry leaves distinct, and misses further points near the edges by about 1 meV. The crystal's lattice planes lie up to 8.2 Å apart, so each k-point near a band edge was put on a line of 16 across the zone, at right angles to those planes. As a check, the sums were repeated with lines of half as many, and with a Fourier series that is smoother from one line to the next, each time with other random shifts. That changes the given tables of Seebeck coefficients and conductivities by 1% or less, with a coefficient's size taken as at least 86 μV/K and at most 500.", "The undoped values hang on the gap, and the coefficient above all on the assumption that electrons and holes have the same relaxation time. At 600 K they hold only for a perfect crystal, since a real one's defects can outnumber so few carriers. At 300 K so few carriers cross the gap that they aren't given.", "A null Seebeck coefficient at one doping is where the Fermi level would lie over 0.5 eV beyond the gap, which wasn't calculated.", "The highest power factor is sought among the dopings of 10¹⁷ to 10²¹ per cm³ that give the coefficient the carriers' own sign, and leave the Fermi level within 0.5 eV of the gap. At 900 K it is still rising at one of those limits. At 300, 600 and 900 K its coefficient is under 100 μV/K in size, so the carriers' own conduction of heat would leave a poor thermoelectric.", "The remaining notes are on the crystal's structure and ground state.", "The crystal lies 5 meV per atom above another structure of this formula, one built by analogy with a form of Ba₂ZnAs₂, in space group Ibam.", "At its size, the gap in r²SCAN+rVV10 is typically 20 to 40% too narrow, by our tests, and can be under half the real one."]}, "run_times": {"this_property": ["r²SCAN single point, 2 runs (10 atoms): 11 s (40 k-points) and 16 s (160 k-points) on 4 vCPUs (AMD EPYC).", "r²SCAN single point with band energies (10 atoms, 80 k-points, bands at 130 k-points): 14 s on 16 vCPUs (AMD EPYC).", "r²SCAN single point with band energies (10 atoms, 80 k-points, bands at 5 k-points): 16 s on 4 vCPUs (AMD EPYC).", "r²SCAN+SOC single point with band energies, 4 runs (10 atoms, 80 k-points): from 16 s (bands at 4 k-points) to 31 s (bands at 61 k-points) on 16 vCPUs (AMD EPYC), summing to 1.7 min.", "r²SCAN+SOC single point with band energies (10 atoms, 80 k-points, bands at 217 k-points): 4.7 min on 16 vCPUs (Intel Xeon).", "BoltzTraP2, band interpolation and Boltzmann transport, 3 runs (10 atoms, 18 bands): from 25 s to 40 s (both of those: 327 irreducible k-points) on 4 vCPUs (AMD EPYC), summing to 95 s.", "BoltzTraP2, band interpolation and search for valleys (10 atoms, 18 bands, 116 irreducible k-points): 10 s on 4 vCPUs (AMD EPYC).", "Together these used 1.9 vCPU-hours."]}}